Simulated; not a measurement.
{"film": "amorphous In–Ga–Zn oxide (In:Ga:Zn = 1:1:4)", "atoms_in_a_cell": {"In": 12, "Ga": 12, "Zn": 48, "O": 84}, "method": "Plane-wave PAW calculations in our DFT code, on periodic amorphous cells of about 72 metal atoms, which a learned potential quenched and r²SCAN relaxed. The other methods are single points there, and the nuclei are at rest. DD-PBE0 has 1/ε∞ of exact exchange, and HISS is a double range-separated hybrid. DD-RSH-CAM has Thomas and Fermi's range here, counting the d shells, which isn't fitted to ε(q) as the published method's is. In the gaps that share is 0.272 and that range 1.29 Å⁻¹, while for ε∞ DD-PBE0's share is 1.11 over r²SCAN's ε∞ of the cell. The structures are from the one k-point (¼, ¼, ¼), and the levels and masses from a 2×2×2 mesh that includes Γ. Permittivities are by perturbation theory, with the field on a shifted 2×2×2 mesh. The middle of the smooth cutoff is at 540 eV, or 510 in the hybrids and 570 in TASK, and the ageing's trials were at 330.", "film's_making": "The film is modelled by 6 cubic, periodic and stoichiometric cells of 156 atoms, with no surface and no hydrogen of their own. A learned potential cooled each from a melt, at 10 K/ps from 1,900 to 700 K, at no pressure. 2 more of this film's cells were dropped for beginning to crystallise. r²SCAN relaxed the cells to zero pressure, though a cube keeps a shear stress of about 1 GPa, and aged them: it put a vacancy (neutral, and +2) or a proton at each O, or a hydride beside each metal atom, relaxed, undid that and relaxed again, and kept any form that was over 0.04 eV lower with no O–O or metal–metal bond. A wider search can still find lower ones. A sputtered or ALD film isn't made so, and its structure may differ.", "definitions": "The gap is from the highest filled level to the lowest empty one. The former is a localised tail state, so it isn't a Tauc gap. An edge's zero is the electrostatic potential within 0.5 Å of the O nuclei, less the free atom's, as a mean. It depends on the PAW datasets, so only changes between films in one method mean anything. Those aren't band offsets, since the zero moves with O's neighbours, as a core level does. The mass is the mean of three at the conduction band's minimum, with no carriers. The ions' part is harmonic and at fixed strain, and one soft mode can raise it greatly, so a film's is its cells' median. A metal atom is bonded to each O within 2.65 Å for In, 2.4 for Ga and 2.5 for Zn. The number of atoms that a state is spread over is the inverse of the sum of their shares' squares. Bragg strength is the mean of the three largest |⟨exp(ik·r)⟩|², and crystal-like atoms are counted by Steinhardt's q₆, each for the more ordered of the cations and the anions. A cell that passed 0.35 or 25% was dropped.", "known_errors": "In one cell of InGaZnO₄, Γ alone gave gaps within 0.05 eV (1.1%) of this mesh's in r²SCAN, TASK, HSE06, PBE0, DD-RSH-CAM and G₀W₀, and finer meshes raised r²SCAN's ε∞ by 0.4%. G₀W₀'s gap there, at Γ, was 21% wider from HSE06 than from r²SCAN. Before any ageing, eight cells of InGaZnO₄ that were three times as large had mean gaps at Γ 11 ± 4% narrower in r²SCAN and 7 ± 2% in HSE06 than eight of this size (with standard errors). So the gap isn't converged in size, probably since a larger cell holds a deeper tail state. In r²SCAN those cells were 1.3 ± 0.8% denser, and their mean bonds 0.1 to 0.2% longer. For ten cells drawn at random across the films, r²SCAN in VASP (at 600 eV, with its own PAW datasets) gave gaps at Γ 1.2 to 2.7% narrower than our DFT code's, and pressures of 0.8 to 1.1 GPa, which our DFT code's stiffnesses turn into 0.8 to 1.2% more volume. With harder datasets, at 750 eV and Γ alone, one of them had −0.6 GPa.", "lab_check": "Against measured films, r²SCAN's densities of InGaZnO₄, In₂O₃ and Ga₂O₃ were 2.3% off and the peaks of six bond lengths 0.9% (root mean squares), within our bars of 5 and 2%. Ten measured gaps, of eight compositions from In:Ga:Zn 1:0:1 to Ga₂O₃, were compared with the nearest of ours. On average HSE06's were 21% too narrow, which misses our bar of 15%, r²SCAN's 56%, TASK's 25% and those of G₀W₀ on r²SCAN 6%, while HISS's were 8% too wide, DD-PBE0's 9% and DD-RSH-CAM's 34%. A measured gap is an extrapolated onset, which leaves out the tail states that set these. HSE06's changes with composition were off by 18% of the measured changes (0.14 eV), within our bar of 50%. With no bar set, for InGaZnO₄ and Ga₂O₃ the root of DD-PBE0's ε∞ was 3 to 5% under the refractive index at 620 to 980 nm, and that ε∞ with the ions' part was 1 and 10% over the static permittivity. The masses and edges weren't checked.", "cell": 2, "structure_in_r²SCAN": {"cube's_side_Å": 12.4251, "positions_Å": ["In 0.944 5.368 1.272", "In 0.885 0.991 7.023", "In 0.555 8.595 3.388", "In 3.269 8.380 5.357", "In 4.547 5.135 5.885", "In 10.425 6.433 8.744", "In 11.242 10.975 4.651", "In 4.119 7.051 2.616", "In 1.397 4.606 7.472", "In 6.513 6.220 10.731", "In 5.888 9.624 9.457", "In 6.422 8.007 6.334", "Ga 8.213 10.572 5.060", "Ga 10.568 8.583 0.858", "Ga 2.183 2.652 2.199", "Ga 10.657 0.683 2.275", "Ga 8.951 11.464 9.802", "Ga 12.002 4.665 10.676", "Ga 9.792 7.882 5.000", "Ga 1.140 12.328 0.833", "Ga 8.646 8.530 10.851", "Ga 3.741 11.519 11.866", "Ga 10.916 11.325 12.138", "Ga 0.940 11.857 10.078", "Zn 11.842 9.475 9.447", "Zn 8.430 10.864 1.731", "Zn 6.146 3.467 8.777", "Zn 5.777 1.581 0.352", "Zn 9.459 3.387 3.381", "Zn 10.712 3.335 0.545", "Zn 2.637 9.618 9.779", "Zn 10.992 3.316 7.928", "Zn 8.663 1.803 7.982", "Zn 9.177 9.149 7.742", "Zn 7.532 3.988 0.886", "Zn 8.615 1.141 12.179", "Zn 3.586 4.604 9.612", "Zn 8.832 3.913 10.465", "Zn 6.251 0.455 9.803", "Zn 5.931 9.380 0.298", "Zn 7.591 6.992 1.247", "Zn 1.442 2.548 11.482", "Zn 3.748 11.329 7.751", "Zn 12.413 2.453 4.100", "Zn 3.494 7.237 12.072", "Zn 10.910 5.069 5.662", "Zn 1.842 12.124 3.919", "Zn 1.181 6.861 9.995", "Zn 1.352 10.278 6.764", "Zn 7.941 4.886 7.261", "Zn 9.947 1.591 5.303", "Zn 10.764 6.117 2.742", "Zn 10.783 11.847 7.543", "Zn 11.189 1.557 10.164", "Zn 9.848 6.118 12.315", "Zn 3.342 9.976 2.099", "Zn 7.245 5.492 4.046", "Zn 3.985 7.317 8.522", "Zn 7.777 0.595 3.186", "Zn 6.622 2.456 5.431", "Zn 4.386 0.559 2.422", "Zn 12.378 7.548 6.817", "Zn 4.833 10.981 4.876", "Zn 3.229 1.326 9.657", "Zn 3.202 2.343 5.001", "Zn 4.353 2.087 7.441", "Zn 5.575 3.134 2.851", "Zn 1.055 9.302 12.329", "Zn 3.980 4.424 0.279", "Zn 1.537 5.360 4.425", "Zn 6.642 8.739 3.328", "Zn 6.879 11.522 7.293", "O 7.854 5.593 12.265", "O 4.962 10.283 11.329", "O 1.104 10.359 8.795", "O 5.107 1.915 9.296", "O 8.139 4.492 2.644", "O 10.872 2.486 2.215", "O 11.135 0.566 4.047", "O 0.297 5.767 6.037", "O 2.846 0.719 7.779", "O 2.870 11.812 10.235", "O 3.226 10.554 6.033", "O 2.464 3.060 9.947", "O 4.295 8.485 1.027", "O 8.259 1.985 4.438", "O 4.553 4.164 7.847", "O 4.454 5.610 11.163", "O 7.984 0.084 8.646", "O 9.968 0.059 11.026", "O 8.906 3.038 12.236", "O 10.289 1.226 7.093", "O 12.216 4.911 8.877", "O 7.350 2.979 7.217", "O 1.096 3.847 3.088", "O 3.720 11.467 3.326", "O 0.629 10.698 3.615", "O 12.394 11.581 6.417", "O 12.327 0.503 9.003", "O 7.015 6.031 5.994", "O 5.284 8.974 4.731", "O 4.087 0.571 0.420", "O 2.221 3.489 0.563", "O 3.031 5.983 1.169", "O 2.274 10.814 0.570", "O 12.295 10.538 11.152", "O 9.800 2.634 9.359", "O 8.909 11.343 3.578", "O 0.252 2.908 7.142", "O 7.382 4.759 9.441", "O 5.593 3.518 0.866", "O 2.688 8.597 3.269", "O 6.796 9.958 1.899", "O 3.387 6.260 4.387", "O 9.820 6.148 4.415", "O 9.868 4.911 7.368", "O 6.204 1.270 2.352", "O 12.190 7.688 8.868", "O 3.747 2.386 3.080", "O 0.365 6.481 3.059", "O 6.315 6.864 2.742", "O 4.884 1.628 5.709", "O 10.362 7.828 6.781", "O 10.252 5.306 10.590", "O 0.800 5.709 11.547", "O 1.500 1.332 4.966", "O 11.199 5.173 1.064", "O 7.166 8.028 11.927", "O 10.278 7.981 11.534", "O 6.659 11.513 5.404", "O 7.191 9.501 7.562", "O 0.976 0.646 11.592", "O 11.905 2.967 11.396", "O 9.725 10.182 0.483", "O 2.153 8.289 11.087", "O 5.713 7.536 9.388", "O 7.843 10.164 10.427", "O 12.335 8.700 1.273", "O 2.493 6.059 8.747", "O 4.483 7.156 6.657", "O 1.205 8.575 5.816", "O 10.253 10.486 8.887", "O 2.657 4.098 5.810", "O 5.824 4.115 4.488", "O 3.937 9.329 8.488", "O 8.059 8.682 4.843", "O 8.841 7.724 9.190", "O 9.654 10.691 6.201", "O 8.999 0.384 1.490", "O 6.902 0.751 11.517", "O 5.470 11.562 8.611", "O 1.544 0.931 2.239", "O 10.821 3.350 4.797", "O 11.741 12.075 1.157", "O 10.964 8.938 4.066", "O 9.504 7.348 1.702"], "greatest_shear_stress_from_being_held_cubic_GPa": 1.7}, "network_in_r²SCAN": {"percent_of_atoms_by_their_number_of_bonds": {"In": {"5": 42, "6": 58}, "Ga": {"4": 92, "5": 8}, "Zn": {"4": 88, "5": 12}, "O": {"3": 26, "4": 74}}, "bonds'_quartiles_Å": {"In–O": [2.136, 2.17, 2.21], "Ga–O": [1.831, 1.847, 1.871], "Zn–O": [1.942, 1.993, 2.046]}, "percent_of_linked_polyhedra_that_share": {"a corner": 87, "an edge": 13, "a face": 0}, "radius_of_a_cell's_widest_void_to_the_nuclei_Å": 2.4, "Bragg_strength": 0.18, "percent_of_crystal-like_atoms": 1, "mean_Bader_charges_e": {"In": 1.94, "Ga": 1.92, "Zn": 1.3, "O": -1.29}}, "edge_states_in_HSE06": {"highest_filled": {"atoms_that_it_is_spread_over": 11, "percent_on": {"In": 1, "Ga": 0, "Zn": 17, "O": 82}}, "lowest_empty": {"atoms_that_it_is_spread_over": 141, "percent_on": {"In": 13, "Ga": 6, "Zn": 34, "O": 47}}}, "values": {"gap, in eV": {"r²SCAN": 1.26, "TASK": 2.19, "HSE06": 2.39, "HISS": 3.3, "DD-PBE0": 3.3, "DD-RSH-CAM": 4.12, "G₀W₀ on r²SCAN": 2.76}, "valence edge against a reference at the O atoms, in eV": {"r²SCAN": -10.07, "TASK": -10.56, "HSE06": -10.92, "HISS": -11.93, "DD-PBE0": -11.48, "DD-RSH-CAM": -12.33}, "conduction edge against a reference at the O atoms, in eV": {"r²SCAN": -8.81, "TASK": -8.37, "HSE06": -8.52, "HISS": -8.63, "DD-PBE0": -8.19, "DD-RSH-CAM": -8.22}, "electron's effective mass, in m₀": {"r²SCAN": 0.217, "TASK": 0.276, "HSE06": 0.252}, "optical permittivity ε∞": {"r²SCAN": 4.24, "DD-PBE0": 3.74}, "ions' part of the static permittivity": {"r²SCAN": 8.1}, "density, in g/cm³": {"r²SCAN": 5.8}, "mean In–O bond, in Å": {"r²SCAN": 2.197}, "mean Ga–O bond, in Å": {"r²SCAN": 1.861}, "mean Zn–O bond, in Å": {"r²SCAN": 2.004}, "mean number of bonds of In": {"r²SCAN": 5.58}, "mean number of bonds of Ga": {"r²SCAN": 4.08}, "mean number of bonds of Zn": {"r²SCAN": 4.12}, "mean number of bonds of O": {"r²SCAN": 3.74}}, "ageing_in_r²SCAN": {"trials": 344, "of_which_lowered_the_cell": 2, "lower_forms_taken": 2, "each_cell's_fall_in_energy_eV": [0.1], "like_trials_afterwards_at_random_sites": 24, "falls_of_over_0.04_eV_in_those": []}, "note_on_the_runs": "A run of the ageing, or of its test, holds dozens to hundreds of relaxations, of which only the longest gives the steps and atoms below. A figure in a warning there is one run's.", "run_times": ["anneals by molecular dynamics, and relaxations with a learned potential, and not DFT, 7 runs (156 atoms): 93 to 1,214 s each on one shared H100.", "r²SCAN relaxation of the atoms and the volume, in our DFT code, 2 runs (156 atoms): 12 to 16 s each on one H200.", "r²SCAN relaxations that age the cell, in our DFT code (157 atoms): 1,189 s on one H200.", "permittivities by perturbation theory, in r²SCAN and then DD-PBE0, in our DFT code (156 atoms): 131 s on one H200.", "single points in r²SCAN, TASK, HSE06, HISS, DD-PBE0, DD-RSH-CAM, with the search for lower states, in our DFT code (156 atoms): 151 s on one H200.", "G₀W₀ on r²SCAN, in our DFT code (156 atoms): 32 s on one H200.", "effective masses by perturbation theory, in r²SCAN, TASK and HSE06, in our DFT code (156 atoms): 19 s on one H200.", "r²SCAN relaxations that test the cell's ageing, in our DFT code (155 atoms): 96 s on one H200."]}